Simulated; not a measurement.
{"formula": "V4CuAlC2", "space_group": "P-6m2", "property": "plasma frequency and Fermi velocity", "method": {"name": "r²SCAN", "program": "The DFT code and BoltzTraP2 26.3.1", "known_error": "In our tests on 28 metals, its plasma frequencies missed the measured ones by 13% in the median and were mostly too high, most of all in the magnets Fe and FeSn, at 1.7 and 2.6 times the measured."}, "notes": ["BoltzTraP2 interpolated the bands from 408 irreducible k-points. The sums over the Fermi surface are at 300 K, without spin–orbit coupling. The plasma frequency is Drude's, unscreened. All electrons are taken to have one mean free path λ, which isn't calculated. Correlations that make electrons heavier are left out."], "structure": {"cell": {"a": 2.88, "c": 12.888}, "sites": [["V", "2g", 0, 0, 0.332], ["V", "2h", "1/3", "2/3", 0.1593], ["Cu", "1a", 0, 0, 0], ["Al", "1d", "1/3", "2/3", 0.5], ["C", "2i", "2/3", "1/3", 0.2444]], "relaxed_in": "r²SCAN", "starting_structure": "a calculated one from the Open Quantum Materials Database"}, "values": {"plasma_frequency_eV": 2.97, "rms_fermi_velocity_1e5_m_per_s": 2.57, "resistivity_times_mean_free_path_1e-16_ohm_m2": 15.2, "lowest_plasma_frequency_eV": 1.98, "highest_plasma_frequency_eV": 3.35, "resistivity_times_mean_free_path_along_best_axis_1e-16_ohm_m2": 11.6, "resistivity_times_mean_free_path_along_worst_axis_1e-16_ohm_m2": 40.3}, "ground_state": {"method": "r²SCAN", "program": "dft", "energy_above_hull_meV_per_atom": 86, "magnetic_order": "none"}, "notes_on_the_results": {"notes": ["The plasma frequency is 3.35 eV in the ab plane and 1.98 along c, with a root mean square of 2.97. On their own k-mesh, these sums have 0.59 states per eV and atom at the Fermi level.", "The resistivity times λ is 11.6 × 10⁻¹⁶ Ω m² in the ab plane and 40.3 along c, with a harmonic mean of 15.2."]}, "run_times": {"this_property": ["r²SCAN single point with band energies, 2 runs (8 atoms, 588 k-points): 9 s (bands at 90 k-points) and 11 s (bands at 168 k-points) on 4 vCPUs (AMD EPYC).", "r²SCAN single point with band energies, 3 runs (8 atoms, 588 k-points): from 8 s to 24 s (both of those: bands at 320 k-points) on 16 vCPUs, summing to 43 s.", "BoltzTraP2, band interpolation and Boltzmann transport, 3 runs (8 atoms, 7 bands): from 4 s (90 irreducible k-points) to 5 s (168 irreducible k-points) on 4 vCPUs (AMD EPYC), summing to 13 s.", "Together these used 14 vCPU-minutes."]}}